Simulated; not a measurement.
{"formula": "Ca4RhAu", "space_group": "C2/c", "property": "relaxed structure and formation energy", "method": {"name": "r²SCAN", "program": "dft", "known_error": "On alloys and other crystals with few anions or none in our tests, it missed measured formation enthalpies by 0.05 eV per atom and volumes by 1.5% on average. Its competing phases and elements may have used any of our builds. Put on one zero, their energies agreed within 0.13 meV per atom in nine of ten, but about one magnetic run in fifty ended in another state."}, "notes": ["A learned potential took the relaxation's first steps, and DFT finished it. No distortion of lower symmetry was looked for, except any that an order of spins or orbitals brings, so the crystal may be unstable against one.", "The values with spin–orbit coupling rest on a further run, with no atom moved. All the others leave it out.", "The hull is built from a list of measured and predicted phases of these elements, in the same method. Most of those were relaxed by a learned potential and then loosely by DFT, which in a few left the potential's cell as it was.", "In our tests the cohesive energies of 22 transition metals missed by 0.4 eV per atom on average, and a compound carries its elements' errors in proportion.", "The states at the Fermi level are averaged over about 0.1 eV.", "A label such as Ca1 counts that element's sites, in the structure's order.", "The formation energy is relative to fcc Ca, fcc Rh and fcc Au.", "Our list of phases has no other structure of this formula, so none was compared."], "structure": {"cell": {"a": 9.286, "b": 13.548, "c": 6.463, "beta": 123.33}, "sites": [["Ca", "8f", 0.121, 0.1735, 0.0916], ["Ca", "8f", 0.2064, 0.4406, 0.2751], ["Rh", "4e", 0, 0.0016, 0.25], ["Au", "4e", 0, 0.6367, 0.25]], "relaxed_in": "r²SCAN", "before_relaxation": {"source": "a calculated one from the Alexandria database", "space_group": "C2/c", "cell": {"a": 9.313, "b": 13.572, "c": 6.471, "beta": 122.76}, "sites": [["Ca", "8f", 0.1201, 0.1735, 0.0907], ["Ca", "8f", 0.2065, 0.4396, 0.2782], ["Rh", "4e", 0, 0.0013, 0.25], ["Au", "4e", 0, 0.6363, 0.25]]}}, "values": {"formation_energy_eV_per_atom": -0.52, "energy_above_hull_meV_per_atom": 0, "cohesive_energy_eV_per_atom": 3.39, "band_gap_eV": 0.0, "states_at_fermi_level_per_eV_per_atom": 0.52, "unenhanced_sommerfeld_coefficient_mJ_per_K2_per_mol_of_atoms": 1.21, "density_g_per_cm3": 4.5, "volume_Å3_per_atom": 28.3, "magnetic_order": "none", "formation_energy_with_spin_orbit_eV_per_atom": -0.523, "band_gap_with_spin_orbit_eV": 0.0, "states_at_fermi_level_with_spin_orbit_per_eV_per_atom": 0.51, "dimensions_of_bonding": 3, "is_polar": false, "nearest_neighbours_Å": {"Ca–Rh": 2.88, "Ca–Au": 3.02}, "neighbours": {"Ca1": "2 Rh at 3.00 and 3.01 Å, 2 Au at 3.12 and 3.17 Å and 8 Ca at 3.43 to 3.84 Å", "Ca2": "2 Rh at 2.88 and 2.94 Å, 2 Au at 3.02 and 3.23 Å and 9 Ca at 3.43 to 3.87 Å", "Rh": "8 Ca at 2.88 to 3.01 Å and 2 Rh at 3.23 Å", "Au": "8 Ca at 3.02 to 3.23 Å"}, "lowest_mixture_of_other_formulas": [{"formula": "Ca6RhAu2", "space_group": "P-62m", "share_of_atoms": 0.643, "formation_energy_eV_per_atom": -0.565, "structure_is_by_analogy": true}, {"formula": "Ca5Rh2Au", "space_group": "I4/mcm", "share_of_atoms": 0.191, "formation_energy_eV_per_atom": -0.49, "structure_is_by_analogy": true}, {"formula": "Ca5Rh2", "space_group": "C2/c", "share_of_atoms": 0.167, "formation_energy_eV_per_atom": -0.333, "structure_is_from": "Alexandria"}], "energy_above_that_mixture_meV_per_atom": -8}, "notes_on_the_results": {"notes": ["The relaxed crystal is itself among the listed phases, one from Alexandria.", "No lower state came from starting with parallel spins."]}, "run_times": {"relaxation_and_ground_state": ["The learned potential PET-MAD, first guess at the structure, which DFT may not use (12 atoms): 12 s on 4 vCPUs (AMD EPYC).", "r²SCAN single point, 2 runs (12 atoms): 13 s (90 k-points, light settings) and 32 s (36 k-points, spin-polarised) on 4 vCPUs (AMD EPYC).", "r²SCAN single point, 3 runs (12 atoms): from 12 s to 14 s (both of those: 90 k-points, spin-polarised, light settings) on 16 vCPUs (AMD EPYC), summing to 40 s.", "r²SCAN relaxation (12 atoms, 120 k-points, 4 steps): 11 s on 16 vCPUs (AMD EPYC).", "r²SCAN single point with band energies (12 atoms, 120 k-points, bands at 186 k-points): 23 s on 16 vCPUs (AMD EPYC).", "r²SCAN single point with density of states (12 atoms, 60 k-points, 480-point k-mesh for the density of states): 17 s on 16 vCPUs (AMD EPYC).", "r²SCAN+SOC single point with density of states (12 atoms, 60 k-points, 480-point k-mesh for the density of states): 58 s on 16 vCPUs (AMD EPYC).", "Together these used 44 vCPU-minutes."]}}